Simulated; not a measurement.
{"formula": "Rb2KHgF6", "space_group": "P-1", "property": "magnetic ground state among collinear orders", "method": {"name": "r²SCAN", "program": "dft", "known_error": "On insulators without a U in our tests, it told rightly whether a magnet has a net moment or is an antiferromagnet in 124 of 135, missed measured ordered moments by 0.4 μB on average, and gave an order to 9 of 22 that really have none. Its competing phases and elements may have used any of our builds. Put on one zero, their energies agreed within 0.13 meV per atom in nine of ten, but about one magnetic run in fifty ended in another state."}, "notes": ["The moments are spins alone, and a site's is that within a sphere whose radius is about 0.4 of its atom's shortest bond.", "A label such as F1 counts that element's sites, in the structure's order.", "The values with spin–orbit coupling rest on a further run, with no atom moved and the spins started along c. All the others leave it out."], "caution": "Some of these results are doubtful; see the notes after them.", "values": {"magnetic_order": "ferromagnetic", "kind_of_order_is_decided_in_this_method": false, "net_moment_μB_per_formula_unit": 1.0, "magnetisation_T": 0.061, "site_moments_μB": {"Hg": 0.35, "F1": 0.17, "F3": 0.16}, "with_spin_orbit": {"sizes_of_spin_moments_μB": {"Hg": 0.34, "F": {"from": 0.01, "to": 0.16}}, "net_spin_moment_μB_per_formula_unit": 0.97}, "without_it_on_the_same_k_points": {"sizes_of_spin_moments_μB": {"Hg": 0.35, "F": {"from": 0.01, "to": 0.17}}, "net_spin_moment_μB_per_formula_unit": 1.0}, "list_of_orders": [{"order": "spins opposed in none of the Hg–Hg pairs at 6.13 Å, all at 6.39 Å and none at 6.56 Å", "energy_meV_per_magnetic_atom": -0.2}, {"order": "spins opposed in none of the Hg–Hg pairs at 6.13 Å, all at 6.39 Å and all at 6.56 Å", "energy_meV_per_magnetic_atom": -0.1}, {"order": "spins opposed in all of the Hg–Hg pairs at 6.13 Å, none at 6.39 Å and none at 6.56 Å", "energy_meV_per_magnetic_atom": 0.0}, {"order": "parallel spins", "energy_meV_per_magnetic_atom": 0}]}, "structure": {"cell": {"a": 6.132, "b": 6.556, "c": 6.391, "alpha": 118.38, "beta": 90.68, "gamma": 117.25}, "sites": [["Rb", "2i", 0.2516, 0.5004, 0.7345], ["K", "1a", 0, 0, 0], ["Hg", "1f", 0.5, 0, 0.5], ["F", "2i", 0.1883, -0.0125, 0.35], ["F", "2i", 0.2574, 0.5172, 0.2911], ["F", "2i", 0.3687, 0.0243, 0.807]], "relaxed_in": "r²SCAN", "starting_structure": "a calculated one from the Alexandria database"}, "ground_state": {"method": "r²SCAN", "program": "dft", "energy_above_hull_meV_per_atom": 0}, "notes_on_the_results": {"notes": ["By their coarse meshes of k-points, the list's energies can be several meV off.", "The lowest orders that were compared lie within 1 meV per magnetic atom of each other, so in this method the crystal would order only below about 10 K, if at all, unless other pairs of spins couple more strongly.", "The magnetic order is undecided, since the lowest states are too close to rank with confidence. One of them has opposed spins and no net moment, and the values are for another.", "No state is clearly lower than this one, of those found from nine collinear starts. The list's distances and energies, per Hg, are from rougher runs with fewer k-points, on the structure relaxed from parallel spins. With the full k-points, and relaxed only where that promised a gain, the best other state lies 0.2 meV per Hg lower. That is so slight that parallel spins are shown by convention. The gap depends on the order: in r²SCAN and on the same k-points, another state, with opposed spins and no net moment, has a gap that is 0.13 eV wider. The list leaves out further states, from 0.0 up.", "In r²SCAN, a gap as narrow as this crystal's is often half the real one, or less."]}}